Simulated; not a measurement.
{"formula": "K3NaCo2Cl8", "space_group": "P-3m1", "property": "refractive index and optical absorption", "method": {"name": "r²SCAN+U+rVV10 by independent particles, moved to HSE06's gap, without excitons, local fields, phonons or spin–orbit coupling", "program": "dft", "known_error": "We have no test on magnets, and in our tests on 54 other crystals with direct gaps over 1.2 eV, it missed the refractive index measured below the gap by 3% on average."}, "notes": ["In a magnet one shift for all transitions is crude, and those within an ion's own shell, which colour many such crystals, are missing.", "The onsets share the error of HSE06's gap. In our tests on 44 magnetic insulators of 3d metals, HSE06 missed the measured gap, mostly an edge of absorption, by 0.7 eV on average, and was usually too wide.", "The remaining notes are on the crystal's structure and ground state.", "In our tests on five chlorides and bromides, the gap in r²SCAN with a U was up to 1.5 eV too narrow.", "r²SCAN+U+rVV10 can choose the wrong magnetic order, or give one to a crystal that really has none."], "caution": "Some of these results are doubtful; see the notes after them.", "values": {"refractive_index_at_long_wavelengths": 1.62, "electronic_permittivity": 2.61, "refractive_index_at_589_nm": 1.64, "refractive_index_at_589_nm_by_polarisation": {"across c": 1.63, "along c": 1.66}, "birefringence_at_long_wavelengths": 0.033, "birefringence_at_589_nm": 0.036, "abbe_number": 41, "onset_of_direct_absorption_at_1_per_μm_eV": 4.61, "onset_above_band_gap_eV": 0.06, "onset_of_direct_absorption_at_10_per_μm_eV": 4.97, "direct_absorption_at_589_nm_per_μm": 0, "efficiency_of_an_ideal_solar_cell_0.5_μm_thick_by_direct_absorption_percent": 0.0}, "structure": {"cell": {"a": 7.102, "c": 8.792}, "sites": [["K", "1a", 0, 0, 0], ["K", "2d", "1/3", "2/3", 0.3912], ["Na", "1b", 0, 0, 0.5], ["Co", "2d", "1/3", "2/3", 0.8045], ["Cl", "2d", "1/3", "2/3", 0.0565], ["Cl", "6i", 0.1666, 0.8334, 0.6933]], "relaxed_in": "r²SCAN+U+rVV10 (U = 2.3 eV on Co)", "starting_structure": "a calculated one from the Alexandria database"}, "ground_state": {"method": "r²SCAN+U+rVV10", "program": "dft", "energy_above_hull_meV_per_atom": 53, "magnetic_order": "antiferromagnetic"}, "notes_on_the_results": {"notes": ["Every transition is moved up by 1.04 eV, which makes the least direct gap 4.61 eV, as in HSE06. The band gap in HSE06 is 4.54 eV, and without phonons nothing is absorbed between the two.", "The transition across r²SCAN+U+rVV10's least direct gap is forbidden or nearly so: its Kane energy 2|p|²/m is under 0.01 eV. The first transition at that point whose mean Kane energy is 1 eV or more lies 2.21 eV higher.", "Some polarisation reaches 1 per μm at 4.61 eV, and at 4.91 eV all of them do, a spread of 0.30 eV. By axis, it is first reached at 4.61 eV across c and 4.89 eV along c. In between, the strongest absorption falls back to 0.28 per μm, at 4.84 eV.", "Up to 12 eV, the mean ε₂, smoothed by 0.1 eV, has peaks of 0.58 at 5.0 eV, 0.75 at 5.9 eV and 4.0 at 10.9 eV.", "The order of its spins splits polarisations that the given structure makes alike, so the spread of the onsets is unsure, and the birefringence may owe something to that order."]}, "run_times": {"this_property": ["HSE06 single point with band energies (28 atoms, 8 k-points, bands at 5 k-points, spin-polarised): 82 s on 32 vCPUs (Intel Xeon).", "r²SCAN+U+rVV10 single point with independent-particle optics (28 atoms, 72 k-points, 283 bands, k·p interpolation between the k-points, spin-polarised): 5.0 min on 16 vCPUs (Intel Xeon).", "r²SCAN+U+rVV10 single point with independent-particle optics (28 atoms, 72 k-points, 1 k-point for the optics, 87 empty bands, spin-polarised): 2.1 min on 16 vCPUs (Intel Xeon).", "Together these used 2.6 vCPU-hours."]}}